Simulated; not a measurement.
{"formula": "SrY2Zn6", "space_group": "P6/mmm", "property": "relaxed structure and formation energy", "method": {"name": "r²SCAN", "program": "dft", "known_error": "On alloys and other crystals with few anions or none in our tests, it missed measured formation enthalpies by 0.05 eV per atom and volumes by 1.5% on average. Its competing phases and elements may have used any of our builds. Put on one zero, their energies agreed within 0.13 meV per atom in nine of ten, but about one magnetic run in fifty ended in another state."}, "notes": ["A learned potential took the relaxation's first steps, and DFT finished it. No distortion of lower symmetry was looked for, except any that an order of spins or orbitals brings, so the crystal may be unstable against one.", "The hull is built from a list of measured and predicted phases of these elements, in the same method. Most of those were relaxed by a learned potential and then loosely by DFT, which in a few left the potential's cell as it was.", "In our tests the cohesive energies of 22 transition metals missed by 0.4 eV per atom on average, and a compound carries its elements' errors in proportion.", "The states at the Fermi level are averaged over about 0.1 eV.", "The formation energy is relative to fcc Sr (ferromagnetic in r²SCAN, unlike the real metal; the moments lower that metal by about 8 meV per Sr atom), hcp Y (ferromagnetic in r²SCAN, unlike the real metal; the moments lower that metal by about 40 meV per Y atom) and hcp Zn.", "Our list of phases has no other structure of this formula, so none was compared."], "structure": {"cell": {"a": 7.748, "c": 3.674}, "sites": [["Sr", "1a", 0, 0, 0], ["Y", "2c", "1/3", "2/3", 0], ["Zn", "6k", 0.339, 0, 0.5]], "relaxed_in": "r²SCAN", "before_relaxation": {"source": "a calculated one from the Alexandria database", "space_group": "P6/mmm", "cell": {"a": 7.864, "c": 3.635}, "sites": [["Sr", "1a", 0, 0, 0], ["Y", "2c", "1/3", "2/3", 0], ["Zn", "6k", 0.3387, 0, 0.5]]}}, "values": {"formation_energy_eV_per_atom": -0.336, "energy_above_hull_meV_per_atom": 65, "cohesive_energy_eV_per_atom": 2.43, "band_gap_eV": 0.0, "states_at_fermi_level_per_eV_per_atom": 0.81, "unenhanced_sommerfeld_coefficient_mJ_per_K2_per_mol_of_atoms": 1.91, "density_g_per_cm3": 5.72, "volume_Å3_per_atom": 21.23, "magnetic_order": "none", "dimensions_of_bonding": 3, "is_polar": false, "nearest_neighbours_Å": {"Zn–Zn": 2.5, "Y–Zn": 3.15, "Sr–Zn": 3.21}, "neighbours": {"Sr": "12 Zn at 3.21 Å and 2 Sr at 3.67 Å", "Y": "12 Zn at 3.15 Å and 2 Y at 3.67 Å", "Zn": "3 Zn (1 at 2.50 and 2 at 2.63 Å), 4 Y at 3.15 Å and 2 Sr at 3.21 Å"}, "lowest_mixture_of_other_formulas": [{"formula": "SrYZn4", "space_group": "P6/mmm", "share_of_atoms": 0.667, "formation_energy_eV_per_atom": -0.375, "structure_is_by_analogy": true}, {"formula": "YZn2", "space_group": "Imma", "share_of_atoms": 0.333, "formation_energy_eV_per_atom": -0.453, "structure_is_by_analogy": true}], "energy_above_that_mixture_meV_per_atom": 65}, "notes_on_the_results": {"notes": ["No lower state came from starting with parallel or opposed spins."]}, "run_times": {"relaxation_and_ground_state": ["The learned potential PET-MAD, first guess at the structure, which DFT may not use (9 atoms): 15 s on 4 vCPUs (Intel Xeon).", "r²SCAN single point, 10 runs: from 8 s (9 atoms, 360 k-points, light settings) to 21 s (18 atoms, 5×5×5 k-mesh, spin-polarised, light settings) on 4 vCPUs (AMD EPYC), summing to 2.4 min.", "r²SCAN single point (18 atoms, 180 k-points, spin-polarised, light settings): 20 s on 16 vCPUs (AMD EPYC).", "r²SCAN relaxation (9 atoms, 250 k-points, 5 steps): 18 s on 4 vCPUs (AMD EPYC).", "r²SCAN single point with band energies (9 atoms, 275 k-points, bands at 132 k-points): 7 s on 16 vCPUs (AMD EPYC).", "Together these used 19 vCPU-minutes."]}}